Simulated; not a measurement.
{"formula": "CdP4", "space_group": "P2_1/c", "property": "the band gap in LAK, TASK, mTASK or HLE17, semilocal stand-ins for a hybrid", "method": {"name": "a meta-GGA made for gaps, starting from the crystal as relaxed in r²SCAN", "program": "VASP 6.6.1", "settings": {"functional": "HLE17"}, "run_in": "HLE17", "in_general": "Each meta-GGA is self-consistent on the ground state's structure and magnetic order, without spin–orbit coupling. Against measured gaps, our mean signed errors for s–p semiconductors and for insulators over 4.5 eV were: TASK +0.1 and −0.5 eV, mTASK +0.4 and +0.5, LAK −0.2 and −2.4, HLE17 −0.3 and −1.7, and r²SCAN −0.6 and −2.5. All were low for oxides with empty d shells, and TASK averaged −0.7 in oxides and fluorides. VASP gives the levels, and our own scripts find the band edges. Any check in GPAW calls Libxc through a wrapper of our own for LAK and HLE17, and makes some of its PAW files afresh.", "caveats": ["HLE17's authors scaled its exchange and correlation empirically, partly to match semiconductors' measured band gaps, and this crystal may have been among those used."]}, "values": {"band_gap_in_HLE17_in_eV": 1.2, "excess_of_the_least_direct_gap_over_the_band_gap_in_HLE17_in_eV": 0.19}, "structure": {"cell": {"a": 5.29, "b": 5.176, "c": 7.662, "beta": 99.48}, "sites": [["Cd", "2a", 0, 0, 0], ["P", "4e", 0.2622, 0.2104, 0.7517], ["P", "4e", 0.3995, 0.602, 0.1002]], "relaxed_in": "r²SCAN", "starting_structure": "a measured one from the Crystallography Open Database"}, "notes_on_the_results": {"notes": ["Band gap in HLE17, by VASP, on the structure that r²SCAN gave: 1.20 eV, indirect, from Γ to a point near k = (0.23, 0, −0.36). The least direct gap is 1.38 eV, at a point near k = (0.04, 0, −0.02). Here k is in the reciprocal axes of the conventional cell.", "Band gap in r²SCAN itself, by our DFT code in the ground state: 0.62 eV, indirect, from Γ to a point near k = (0.11, 0, −0.21)."]}, "run_times": {"this_calculation": ["VASP, HLE17 ground state and band-edge search (10 atoms, 90 k-points): 3.5 min on 16 vCPUs (Intel Xeon)."]}}